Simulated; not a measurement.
{"material": "amorphous C₃₁N₂₈Si₂₄H₁₇ at 2.138 g/cm³", "nominal_atomic_percent": {"C": 31.0, "H": 17.0, "N": 28.0, "Si": 24.0}, "how_its_cells_were_made": "Learned potentials (NEPs) cooled 6 melts of about 113 atoms (starting temperature 3700 to 4000 K) at 8.5 to 35 K/ps, at the stated density. Of several coolings of each, the amorphous one of lowest energy was annealed by the learned potential PET-MAD. The amorphous ones were 6 from NEP89. VASP, in r²SCAN+rVV10 without spin, then relaxed each glass's atoms at 0 K. Springs hindered gas molecules from forming while it was hot. The density is an input. So fast a quench leaves far more dangling bonds than a real film has, and the composition may really crystallise or unmix.", "cell": "Number 2 of 6. One cell's values scatter about the glass's.", "atoms_in_the_cell": {"C": 35, "H": 20, "N": 32, "Si": 27}, "structure": {"method": "A learned potential's quench, last relaxed in r²SCAN+rVV10 by our DFT code.", "cubic_cell_side_angstrom": 10.856, "positions_angstrom": {"C": [[1.85, 0.65, 1.17], [7.89, 5.86, 6.79], [0.58, 7.76, 2.07], [10.71, 5.51, 7.5], [8.44, 6.67, 7.77], [9.77, 2.58, 2.41], [1.29, 8.37, 1.02], [2.76, 5.83, 0.61], [9.72, 6.14, 8.43], [0.16, 0.6, 8.77], [3.8, 10.01, 6.26], [9.11, 1.51, 2.97], [5.91, 3.57, 8.17], [2.77, 8.29, 0.93], [2.49, 10.17, 7.02], [0.16, 10.42, 7.88], [3.62, 10.26, 7.77], [7.86, 7.84, 8.37], [0.6, 9.19, 0.12], [3.44, 6.97, 0.89], [10.11, 9.55, 0.34], [10.06, 8.04, 2.3], [9.45, 8.94, 1.42], [9.66, 0.35, 3.77], [7.37, 2.94, 2.19], [9.93, 0.76, 9.71], [0.7, 5.56, 6.45], [2.46, 2.84, 6.81], [9.81, 4.61, 8.21], [8.74, 3.54, 1.89], [9.44, 10.69, 10.58], [7.59, 1.71, 2.79], [3.14, 10.84, 1.21], [1.1, 10.09, 6.85], [3.52, 9.44, 0.94]], "H": [[8.53, 8.57, 8.82], [10.1, 9.82, 7.89], [9.04, 0.9, 6.27], [8.88, 4.55, 2.31], [8.51, 0.09, 0.21], [10.01, 6.58, 9.38], [7.34, 3.7, 4.24], [2.47, 9.89, 3.55], [1.7, 5.92, 0.36], [4.06, 9.0, 5.91], [9.27, 2.82, 5.05], [2.77, 6.75, 8.0], [0.9, 1.39, 8.67], [7.2, 10.4, 8.25], [9.42, 1.73, 9.71], [1.15, 9.6, 10.14], [1.18, 0.75, 0.32], [8.85, 3.7, 0.8], [10.28, 4.01, 8.98], [8.44, 9.29, 1.58]], "N": [[8.12, 0.56, 5.99], [1.64, 1.25, 2.31], [5.92, 5.19, 0.41], [1.07, 3.49, 4.08], [9.49, 8.8, 5.12], [5.47, 1.75, 5.95], [4.44, 2.84, 1.33], [7.13, 9.75, 3.69], [5.07, 5.33, 2.71], [10.52, 6.02, 4.06], [3.18, 6.71, 7.07], [2.87, 1.34, 4.7], [3.05, 2.48, 7.75], [9.51, 3.62, 5.63], [7.67, 6.94, 3.98], [5.21, 6.34, 5.37], [1.29, 8.12, 4.89], [4.79, 0.28, 3.65], [1.53, 3.54, 1.08], [5.2, 4.3, 7.1], [5.89, 0.06, 1.22], [7.22, 2.96, 7.59], [4.59, 1.16, 9.86], [2.59, 6.18, 4.25], [5.61, 9.15, 9.87], [6.73, 4.21, 4.86], [3.89, 3.95, 9.82], [0.04, 0.07, 4.1], [5.32, 6.39, 8.69], [3.93, 3.86, 4.74], [6.01, 7.98, 1.73], [6.4, 0.13, 8.02]], "Si": [[1.97, 6.81, 5.85], [0.8, 2.84, 2.4], [4.75, 6.0, 7.05], [9.41, 7.38, 4.01], [4.55, 1.17, 0.74], [5.39, 4.89, 9.63], [10.85, 4.56, 5.02], [6.84, 8.18, 3.18], [6.85, 1.34, 6.91], [0.32, 9.49, 5.24], [8.47, 10.18, 4.76], [4.15, 5.49, 4.18], [3.05, 3.96, 0.56], [4.34, 0.62, 5.27], [2.48, 2.94, 4.87], [5.37, 3.44, 5.6], [6.91, 5.91, 5.25], [8.49, 4.1, 6.99], [2.99, 0.37, 3.2], [5.15, 6.44, 1.4], [4.98, 10.58, 8.89], [5.73, 3.94, 1.74], [5.35, 9.33, 0.73], [4.41, 2.59, 8.94], [6.22, 7.83, 8.96], [1.18, 6.93, 3.59], [6.29, 0.29, 2.89]]}}, "density": {"method": "It's an input.", "g_per_cm3": 2.14}, "pressure": {"method": "The static pressure at that density, in r²SCAN+rVV10 by our DFT code.", "known_error": "It was within 1.5 GPa of VASP's in 19 films. It depends on the quench, and isn't a prediction of a deposited film's stress.", "gpa": -4.3}, "thermal_conductivity": {"method": "Calculated by the harmonic theory of Allen and Feldman, in r²SCAN+rVV10 without spin, by our plane-wave PAW DFT code. That relaxed the cell's atoms again at its volume, to 0.003 eV/Å, and found its force constants by perturbation theory, at 500 eV and the k-point (¼, ¼, ¼). They were interpolated to 4×4×4 wavevectors, with the long-ranged forces of the Born charges. A mode's diffusivity sums its couplings to the others by the heat flux, and we gave that sum's delta function a Gaussian's standard deviation of 1.9 meV, which is four spacings of the lower half of the modes. The modes have Bose–Einstein statistics, and the structure is frozen at every temperature. Anharmonicity, the long free paths of sound waves, any electrons' heat and a film's interfaces are left out.", "known_error": "It failed its check, and can read far too low. For 17 films of silicon nitride, silicon and carbon at room temperature, it gave a median 0.7 of the measured value, and 0.4 to 1.0 for eight in ten. It told them apart no better than one constant does. Hydrogenated silicon came out at a third of the measured value, and a bulk diamond-like carbon at under a tenth. Three carbon films read 0.8 to 1.5 at room temperature, and 0.4 to 0.9 at 100 K.", "cautions": ["Some of these results are doubtful; see the notes after them."], "at_300_k_w_per_m_k": 0.879, "along_x_y_and_z_at_300_k_w_per_m_k": [0.943, 0.868, 0.826], "by_temperature_w_per_m_k": {"100 K": 0.351, "150 K": 0.545, "200 K": 0.693, "250 K": 0.8, "300 K": 0.879, "400 K": 0.982, "500 K": 1.04, "600 K": 1.08}, "notes_on_the_results": {"cautions": ["In this cell, halving or doubling the Gaussian changes the value at 100 K by 11%."]}}, "dielectric_response": {"method": "Perturbation theory in r²SCAN+rVV10 by our DFT code, on a shifted 2×2×2 mesh, with the ions' part from the harmonic modes at Γ. One soft mode can dominate that part in a cell.", "known_error": "These weren't checked against measurements, and defect levels in a quenched cell's gap can inflate them. In 16 cells the electronic constant was a median 7% above that of a method in VASP, and the static one 11%.", "electronic_dielectric_constant": 4.5, "static_dielectric_constant": 7.28, "mean_born_charges_e": {"C": -0.37, "H": 0.09, "N": -2.3, "Si": 3.14}}, "run_times": ["r²SCAN+rVV10 relaxation, perturbation theory with a field and Allen–Feldman sums in our DFT code (114 atoms): 684 s on 16 vCPUs (AMD EPYC)."]}